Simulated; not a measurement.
{"formula": "Ca2VIr3", "space_group": "P6_3/mmc", "property": "electron–phonon coupling and superconductivity", "method": {"name": "Harmonic phonons and their coupling to the electrons by linear response in r²SCAN, without spin–orbit coupling, and then the isotropic Eliashberg equations, with an assumed μ* of 0.13, the conventional value (arXiv:cond-mat/9604124), which we take at the phonons' root mean square energy", "program": "dft", "known_error": "In our tests on 39 superconductors it gave 0.3 to 5.5 times the measured transition temperature, and typically 1.3 times, on 20 its λ was typically 1.5 times the value inferred from experiment, and a few metals that hardly superconduct, or don't, got transitions of up to 12 K."}, "notes": ["The mesh of phonons stands for a supercell 11 Å wide. The electrons' smearing of 0.4 eV, with which the phonons were calculated, can hide a weak charge-density wave. For the sums over the Fermi surface, the phonons and their coupling were interpolated onto a much denser mesh.", "Spin–orbit coupling is left out, which may matter with Ir.", "Our own script gets the gap at 0 K, which is Δ and not 2Δ, from the isotropic transition by Mitrović's fit, the coherence length from that gap, and the penetration depth from λ and the plasma energy, as means over directions for a crystal without defects."], "values": {"electron_phonon_coupling_lambda": 0.46, "lambda_by_the_element_that_moves": {"Ca": 0.09, "V": 0.07, "Ir": 0.3}, "three_lowest_branches_share_of_lambda_percent": 12, "most_strongly_coupled_share_of_the_zone_that_gives_half_of_lambda_percent": 42, "superconducting_temperature_K": 0.74, "superconducting_temperature_at_other_mu_star_K": {"0.10": 1.4, "0.16": 0.33}, "superconducting_temperature_anisotropic_K": 1.8, "superconducting_temperature_by_mcmillans_formula_K": 0.84, "superconducting_temperature_by_allen_and_dynes_formula_K": 0.86, "superconducting_gap_meV": 0.11, "gap_spread_percent": 120, "london_penetration_depth_nm": 63, "coherence_length_nm": 500, "sommerfeld_coefficient_with_phonon_enhancement_mJ_per_K2_per_mol_of_formula_units": 13, "states_of_both_spins_at_fermi_level_per_eV_per_atom": 0.61, "plasma_energy_eV": 3.8, "root_mean_square_fermi_speed_1e6_m_per_s": 0.39, "coupling_weighted_logarithmic_mean_phonon_energy_meV": 15, "coupling_weighted_root_mean_square_phonon_energy_meV": 17, "lambda_times_mean_square_phonon_energy_meV2": 140, "phonon_energy_below_which_half_of_lambda_lies_meV": 14, "highest_phonon_energy_meV": 35}, "structure": {"cell": {"a": 5.537, "c": 7.915}, "sites": [["Ca", "4f", "1/3", "2/3", 0.0687], ["V", "2a", 0, 0, 0], ["Ir", "6h", 0.8303, 0.6606, 0.25]], "relaxed_in": "r²SCAN", "starting_structure": "a guess, made by putting other elements into another crystal's structure, and relaxing or resizing it with learned potentials"}, "ground_state": {"method": "r²SCAN", "program": "dft", "energy_above_hull_meV_per_atom": 0, "magnetic_order": "none"}, "notes_on_the_results": {"notes": ["The anisotropic transition temperature is from equations that let the gap vary over the Fermi surface, and follow the density of states away from the Fermi level. At a quarter of that temperature, the middle 90% of the states at the Fermi level have gaps of 0.12 to 0.37 meV, a spread of 118% of their mean.", "With an eighth of the points on the mesh for the Fermi surface, λ comes out within 1%, and the transition within 0.1 K. The full mesh's density of states is within 3% of the converged one. The phonons' own mesh wasn't refined."]}, "run_times": {"this_property": ["r²SCAN single point, 2 runs (12 atoms): 6 s (48 k-points) and 16 s (567 k-points) on 4 vCPUs (Intel Xeon).", "r²SCAN relaxation (12 atoms, 245 k-points, 3 steps): 11 s on 16 vCPUs (Intel Xeon).", "r²SCAN DFPT electron–phonon coupling with its ground state, Boltzmann resistivity and Eliashberg equations (12 atoms, 6×6×6 k-mesh, 2×2×2 q-mesh, 16×16×16 fine k- and q-mesh): 13 min on 60 vCPUs (Intel Xeon).", "Together these used 13 vCPU-hours."]}}